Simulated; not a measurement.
{"formula": "C2H8NNaO6P2", "space_group": "P-1", "property": "spin–orbit splittings at the band edges", "method": {"name": "r²SCAN with spin–orbit coupling", "program": "dft", "known_error": "In our tests on 11 semiconductors with no atom heavier than tellurium, r²SCAN's split-off energies were typically 5% under the measured ones (in Carrier and Wei, arXiv:cond-mat/0403409), while its gaps are usually too narrow, and its spin splittings have had only one test against measurement (Sakano et al., arXiv:1205.3005)."}, "notes": ["The bands, and so the gap, were made self-consistent with spin–orbit coupling, with no atom moved.", "The crystal has an inversion, which with time reversal keeps every level twofold, so no band's spins are split.", "Coordinates of k are in the reciprocal axes of the conventional cell.", "The remaining notes are on the crystal's structure and ground state.", "The gap in r²SCAN+rVV10 is typically 20 to 30% too narrow, by our tests."], "structure": {"cell": {"a": 5.502, "b": 7.965, "c": 8.99, "alpha": 98.56, "beta": 101.96, "gamma": 101.45}, "sites": [["Na", "2i", 0.0506, 0.3711, 0.3499], ["C", "2i", 0.2536, 0.1966, 0.7687], ["C", "2i", 0.3002, 0.2928, 0.9362], ["P", "2i", 0.3483, 0.9878, 0.7675], ["P", "2i", 0.4044, 0.3437, 0.6532], ["O", "2i", 0.1703, 0.8855, 0.8591], ["O", "2i", 0.2413, 0.4721, 0.6332], ["O", "2i", 0.2728, 0.8823, 0.6045], ["O", "2i", 0.3138, 0.5941, 0.2754], ["O", "2i", 0.3485, 0.2223, 0.4852], ["O", "2i", 0.3742, 0.9749, 0.1481], ["N", "2i", 0.028, 0.844, 0.3009], ["H", "2i", 0.0824, 0.8962, 0.4183], ["H", "2i", 0.0983, 0.7314, 0.289], ["H", "2i", 0.1316, 0.9254, 0.2441], ["H", "2i", 0.23, 0.4118, 0.9389], ["H", "2i", 0.2014, 0.2111, 1.0031], ["H", "2i", 0.2473, 0.9162, 0.9757], ["H", "2i", 0.4998, 0.188, 0.4549], ["H", "2i", 0.5033, 0.328, 0.9927]], "relaxed_in": "r²SCAN+rVV10", "starting_structure": "a measured one from the Crystallography Open Database"}, "values": {"r²SCAN_gap_without_the_coupling_eV": 6.19, "r²SCAN_gap_with_the_coupling_eV": 6.19, "valence_top_at": "near k = (0.01, −0.05, 0.4)", "conduction_bottom_at": "Γ", "valence_spin_splitting_meV": 0, "valence_spin_splitting_coefficient_α_eV_Å": 0, "conduction_spin_splitting_meV": 0, "conduction_spin_splitting_coefficient_α_eV_Å": 0}, "ground_state": {"method": "r²SCAN+rVV10", "program": "dft", "energy_above_hull_meV_per_atom": 82, "magnetic_order": "none"}, "notes_on_the_results": {"notes": ["Without the coupling, neither edge is a threefold level that lies clear of the other bands, so no split-off energy is given."]}, "run_times": {"this_property": ["r²SCAN single point, 2 runs (40 atoms): 6 s (24 k-points) and 15 s (112 k-points) on 16 vCPUs (AMD EPYC).", "r²SCAN single point with band energies, 2 runs (40 atoms, 24 k-points): 11 s (bands at 15 k-points) and 19 s (bands at 112 k-points) on 16 vCPUs (AMD EPYC).", "r²SCAN+SOC single point with band energies (40 atoms, 24 k-points, with a search for the band edges over many further k-points): 24 s on 16 vCPUs (AMD EPYC).", "Together these used 20 vCPU-minutes."]}}